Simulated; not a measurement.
{"material": "BeAu on AlGaN₂(10-10)", "family": "contacts to nitride semiconductors", "design": {"semiconductor": "AlGaN2", "face": "(10-10)", "contact": "BeAu"}, "name": "BeAu on AlGaN₂(10-10)", "semiconductor": "AlGaN2", "semiconductor_face": "(10-10)", "contact": "BeAu", "contact_structure": "relaxed from COD 1510595", "contact_space_group": "P2_13", "spin": "none, so any magnetic order is left out", "terminating_element": null, "segregated_element": null, "method": "Periodic cells of alternating semiconductor and contact, each with two interfaces and its own orientation of the contact, which takes the strain. The learned potential PET-MAD chose each cell's endings and arrangement. Our DFT code then relaxed all but the semiconductor's middle in r²SCAN (PAW, 480 eV). A barrier joins r²SCAN's Fermi level to the bulk's HSE06 band edges through the electrostatic potential in that middle, with spin–orbit coupling in the valence edge. It is the named face's, and the interface energy is the mean of that face's and the opposite one's. The interface energy is against the bulk semiconductor and the strained contact, whose strain energy is the learned potential's, at the chemical potentials given, which are in the middle of any range that is left free, and against the pure element for any added atoms. That with no reservoir has each cell at the potentials that favour it least, of those that the two crystals allow with the difference between the two mixed elements held as given. A relaxation has settled once its forces are under 0.12 eV/Å and the next step promises under 0.03 eV, or once they are under 0.35 eV/Å and two steps have gained under 0.03 eV.", "check_against_measurements": {"summary": "This method failed its comparison with measurements on such contacts. Against published electron barriers of 13 contacts on GaN and AlN, it was 1.16 eV off (root mean square), though studies of n-type and p-type layers differ by more than that among themselves. Within one study, the difference between two contacts was 1.00 eV off, which is worse than the 0.42 eV of predicting none. AlGaN₂, BN, most compounds and interface energies are unchecked. That comparison came before the search was made to favour stoichiometric faces, and a rerun of most of its cases was still worse than predicting none. The calculated gaps of GaN and AlN are 3.15 and 5.61 eV, against a measured 3.43 (Liu et al., MRS Proceedings) and 6.02 (Physical Review B 82, 075208, 2010). So these values are this method's, and aren't known to be a real contact's.", "properties": {}}, "notes": ["this face is nonpolar, but the ordered crystal's two sides differ, so the barrier is one side's, and is rough, as the potential's slope in the semiconductor's middle is followed in a straight line to the face", "every interface is clean and at 0 K; the search lets the outer 3 to 4 Å of each crystal mix, which for a reactive metal can take up most or all of the contact, as that may be only 11 Å thick", "the search is short and can miss the lowest arrangement, and the barriers have no image lowering or band bending", "the k-mesh is shifted to leave out the zone's centre, so states at a band's very edge aren't sampled; a negative barrier means that the Fermi level lies in the band, and its size is rough", "VASP supplied the band edges' small steps from the k-mesh to the true extrema, and the spin–orbit shift", "the two mixed elements' chemical potentials differ as the energies of formation of AlN and GaN do, or as nearly as the contact allows", "in choosing the cells, any more or less N than a stoichiometric face has was priced at whichever end of the semiconductor's range of chemical potentials favours it least", "AlGaN₂ is an ordered crystal, which stands for the alloy with equal parts"], "caution": "Some of these results are doubtful; see the notes after them.", "electron_barrier_eV": 1.93, "hole_barrier_eV": 2.26, "hse06_band_gap_eV": 4.18, "interface_energy_J_per_m2": 0.74, "interface_energy_with_no_reservoir_J_per_m2": 0.8, "values_are": "means over the cells", "cells_without_a_result": 0, "barrier_standard_error_eV": 0.19, "barrier_standard_error_is": "from the 0.27 eV by which such a contact's cells usually scatter", "chemical_potentials_against_the_elements_eV": {"Al": -2.6, "Ga": -0.65, "N": -0.65, "Be": -0.13, "Au": -0.13}, "cells": [{"contact_face": "(100)", "contact_strains_percent": [2.6, -5.1], "area_angstrom2": 64.1, "formula": "Al36Au35Be37Ga40N77", "electron_barrier_eV": 1.9, "hole_barrier_eV": 2.28, "interface_energy_J_per_m2": 0.6, "rough_electron_barrier_at_the_opposite_face_eV": 1.93, "k_mesh": [4, 4, 1], "largest_force_eV_per_angstrom": 0.094, "relaxation_settled": true, "thickest_mixed_layer_angstrom": 3.2, "contact_atoms": 72, "contact_atoms_over_3.6_angstrom_from_the_semiconductors": 43, "structure_from_the_learned_potential": {"lattice_angstrom": [[-6.291, 0.0, 0.0], [-3.145, -10.195, 0.0], [-3.935, -2.624, 41.518]], "species": ["Be", "Be", "Be", "Au", "Au", "Au", "Be", "Au", "Ga", "Au", "Au", "Au", "Au", "Au", "Be", "Be", "Be", "Be", "Be", "Ga", "Ga", "Ga", "N", "N", "N", "N", "Be", "N", "N", "N", "N", "Al", "Al", "Al", "Al", "Ga", "Ga", "Ga", "N", "Ga", "N", "N", "N", "N", "N", "N", "Al", "N", "Al", "Al", "Al", "N", "N", "N", "N", "Ga", "Ga", "Ga", "Ga", "Al", "N", "Al", "N", "Al", "N", "Al", "N", "Ga", "N", "Ga", "N", "Ga", "N", "Ga", "N", "Al", "N", "Al", "N", "Al", "N", "Al", "N", "Ga", "N", "Ga", "N", "Ga", "N", "Ga", "N", "Al", "N", "Al", "N", "Al", "N", "Al", "N", "Ga", "N", "Ga", "N", "Ga", "N", "Ga", "N", "Al", "N", "Al", "N", "Al", "N", "Al", "N", "Ga", "N", "Ga", "N", "Ga", "N", "Ga", "N", "Al", "N", "Al", "N", "Al", "N", "Al", "N", "Ga", "N", "Ga", "N", "Ga", "N", "Ga", "N", "Al", "Al", "Al", "Al", "N", "N", "N", "N", "N", "N", "N", "Ga", "N", "Ga", "Ga", "Ga", "Al", "Al", "Al", "N", "Al", "N", "N", "N", "N", "Ga", "N", "N", "N", "Ga", "Ga", "Ga", "Be", "Be", "Be", "N", "Au", "Au", "Au", "Be", "Au", "Be", "Au", "Be", "Au", "Au", "Be", "Au", "Be", "Be", "Au", "Au", "Au", "Be", "Be", "Be", "Be", "Be", "Be", "Au", "Au", "Au", "Au", "Au", "Au", "Be", "Be", "Be", "Au", "Au", "Au", "Be", "Be", "Be", "Au", "Au", "Au", "Be", "Be", "Be", "Be", "Be", "Be", "Au", "Au", "Au"], "cartesian_positions_angstrom": [[-7.492, -8.342, -17.977], [-4.226, -5.257, -17.766], [-1.009, -1.844, -17.563], [-3.239, -0.864, -17.458], [-3.308, -7.524, -17.471], [-6.45, -4.173, -17.227], [-5.761, -8.313, -16.463], [-4.223, -9.968, -16.01], [-7.962, -9.397, -15.987], [-3.989, -4.082, -15.875], [-7.556, -6.804, -15.376], [-1.518, -2.543, -15.261], [-4.733, -1.53, -14.937], [-4.301, -7.06, -14.814], [-6.714, -4.741, -14.604], [-2.661, -5.376, -14.243], [-4.705, -9.587, -13.696], [-4.643, -4.883, -13.63], [-7.894, -9.784, -13.558], [-6.256, -7.543, -13.259], [-3.067, -2.586, -13.24], [-6.268, -2.513, -13.211], [-6.11, -4.466, -13.137], [-6.294, -9.505, -13.085], [-3.195, -4.521, -13.018], [-3.152, -9.436, -12.991], [-3.251, -7.83, -12.772], [-3.139, -1.877, -11.433], [-6.307, -6.953, -11.422], [-6.299, -1.874, -11.397], [-3.147, -7.015, -11.396], [-6.284, -5.068, -11.353], [-3.139, 0.021, -11.316], [-3.133, -5.131, -11.28], [-0.012, 0.02, -11.27], [-4.707, -2.561, -10.47], [-1.582, -2.558, -10.459], [-7.86, -7.66, -10.458], [-1.558, -4.516, -10.436], [-4.738, -7.646, -10.446], [-4.717, -4.52, -10.418], [-7.855, -9.623, -10.409], [-4.735, -9.611, -10.398], [-4.716, -1.893, -8.657], [-1.575, -1.891, -8.651], [-7.86, -6.986, -8.65], [-7.854, -5.09, -8.611], [-4.726, -6.984, -8.642], [-4.721, -5.088, -8.604], [-4.714, 0.002, -8.597], [-1.579, 0.005, -8.591], [-3.141, -4.519, -7.718], [-3.146, -9.615, -7.71], [-6.291, -4.514, -7.709], [-6.294, -9.614, -7.701], [-6.29, -2.553, -7.725], [-3.146, -7.649, -7.725], [-3.146, -2.557, -7.721], [-6.295, -7.651, -7.714], [-3.144, -5.089, -5.894], [-3.146, -6.984, -5.914], [-6.29, -5.088, -5.89], [-6.292, -6.982, -5.908], [-3.145, -10.186, -5.891], [-6.291, -1.886, -5.914], [-6.291, -10.188, -5.887], [-3.146, -1.887, -5.912], [-4.718, -7.645, -4.994], [-4.718, -9.611, -4.994], [-7.864, -7.645, -4.994], [-7.864, -9.611, -4.994], [-1.573, -2.548, -4.994], [-1.573, -4.514, -4.994], [-4.718, -2.548, -4.994], [-4.718, -4.514, -4.994], [-1.573, -5.086, -3.178], [-7.864, -6.978, -3.178], [-4.718, -5.086, -3.178], [-4.718, -6.978, -3.178], [-7.864, -10.184, -3.178], [-4.718, -1.881, -3.178], [-4.718, -10.184, -3.178], [-1.573, -1.881, -3.178], [-3.145, -7.645, -2.27], [-3.145, -9.611, -2.27], [-6.291, -7.645, -2.27], [-6.291, -9.611, -2.27], [-6.291, -2.548, -2.27], [-6.291, -4.514, -2.27], [-3.145, -2.548, -2.27], [-3.145, -4.514, -2.27], [-6.291, -5.086, -0.454], [-6.291, -6.978, -0.454], [-3.145, -5.086, -0.454], [-3.145, -6.978, -0.454], [-6.291, -10.184, -0.454], [-3.145, -1.881, -0.454], [-3.145, -10.184, -0.454], [-6.291, -1.881, -0.454], [-7.864, -7.645, 0.454], [-7.864, -9.611, 0.454], [-4.718, -7.645, 0.454], [-4.718, -9.611, 0.454], [-4.718, -2.548, 0.454], [-4.718, -4.514, 0.454], [-1.573, -2.548, 0.454], [-1.573, -4.514, 0.454], [-4.718, -5.086, 2.27], [-4.718, -6.978, 2.27], [-1.573, -5.086, 2.27], [-7.864, -6.978, 2.27], [-4.718, -10.184, 2.27], [-1.573, -1.881, 2.27], [-7.864, -10.184, 2.27], [-4.718, -1.881, 2.27], [-6.291, -7.645, 3.178], [-6.291, -9.611, 3.178], [-3.145, -7.645, 3.178], [-3.145, -9.611, 3.178], [-3.145, -2.548, 3.178], [-3.145, -4.514, 3.178], [-6.291, -2.548, 3.178], [-6.291, -4.514, 3.178], [-3.145, -5.086, 4.994], [-3.145, -6.978, 4.994], [-6.291, -5.086, 4.994], [-6.291, -6.978, 4.994], [-3.145, -10.184, 4.994], [-6.291, -1.881, 4.994], [-6.291, -10.184, 4.994], [-3.145, -1.881, 4.994], [-4.716, -7.642, 5.896], [-4.72, -9.606, 5.901], [-7.863, -7.646, 5.899], [-7.862, -9.61, 5.907], [-1.574, -2.546, 5.886], [-1.575, -4.508, 5.896], [-4.718, -2.543, 5.897], [-4.718, -4.506, 5.9], [-7.869, -5.093, 7.69], [-4.716, -5.088, 7.697], [-1.573, 0.022, 7.706], [-4.711, 0.019, 7.716], [-4.711, -6.978, 7.728], [-1.578, -1.874, 7.719], [-7.858, -6.984, 7.736], [-4.72, -1.881, 7.741], [-6.301, -4.506, 8.588], [-3.144, -4.512, 8.614], [-3.148, -9.605, 8.61], [-6.311, -2.548, 8.6], [-6.281, -9.617, 8.635], [-3.134, -2.55, 8.609], [-6.278, -7.656, 8.626], [-3.143, -7.642, 8.636], [-6.321, -5.105, 10.362], [-3.134, -5.098, 10.412], [-6.274, 0.046, 10.409], [-6.26, -6.98, 10.459], [-3.135, 0.034, 10.462], [-3.129, -6.975, 10.488], [-6.333, -1.862, 10.472], [-3.131, -1.872, 10.485], [-4.748, -4.468, 11.202], [-4.736, -2.567, 11.149], [-7.859, -9.609, 11.264], [-1.568, -4.475, 11.282], [-4.697, -9.568, 11.333], [-7.834, -7.688, 11.375], [-4.698, -7.616, 11.449], [-1.59, -2.526, 11.454], [-4.928, -4.848, 12.733], [-1.32, -0.076, 12.745], [-7.758, -4.98, 12.798], [-1.579, -1.591, 13.176], [-8.332, -10.132, 13.443], [-7.349, -7.115, 13.757], [-4.51, -6.863, 13.938], [-6.528, -1.777, 14.092], [-3.216, -4.318, 14.155], [-2.531, -2.058, 14.366], [-6.292, -4.276, 14.491], [-2.802, -8.301, 14.676], [-4.647, -2.196, 15.574], [-4.873, -9.054, 15.753], [-5.729, -0.109, 15.71], [-8.126, -5.81, 16.103], [-5.896, -6.86, 16.01], [-2.571, -3.548, 16.268], [-1.175, -1.666, 16.53], [-7.549, -8.544, 16.639], [-4.488, -5.082, 16.812], [-3.492, -7.384, 16.88], [-6.589, -3.96, 16.968], [-3.361, -0.556, 16.794], [-5.64, -1.677, 18.202], [-5.634, -8.521, 18.239], [-2.524, -5.091, 18.33], [-3.427, -9.59, 18.223], [-6.566, -6.228, 18.393], [-3.467, -2.716, 18.267], [-7.126, -10.231, 19.154], [-3.976, -6.873, 19.22], [-7.159, -3.402, 19.176], [-1.768, -1.051, 19.108], [-8.081, -7.918, 19.179], [-4.952, -4.456, 19.217], [-4.993, -9.146, 20.694], [-8.148, -5.736, 20.714], [-5.005, -2.346, 20.699], [-5.978, -0.064, 20.584], [-5.947, -6.848, 20.733], [-2.848, -3.479, 20.648], [-1.339, -1.701, 21.481], [-7.635, -8.506, 21.516], [-4.444, -5.101, 21.611], [-3.598, -7.396, 21.785], [-6.69, -4.033, 21.689], [-3.574, -0.622, 21.652], [-5.674, -1.695, 22.999], [-5.702, -8.475, 23.154], [-2.509, -5.106, 23.149], [-3.501, -9.47, 23.127], [-6.61, -6.164, 23.121], [-3.448, -2.773, 23.079]]}, "structure_relaxed_in_r2scan": {"lattice_angstrom": [[-6.291, 0.0, 0.0], [-3.145, -10.195, 0.0], [-3.838, -2.628, 41.47]], "species": ["Be", "Be", "Be", "Au", "Au", "Au", "Be", "Au", "Ga", "Au", "Au", "Au", "Au", "Au", "Be", "Be", "Be", "Be", "Be", "Ga", "Ga", "Ga", "N", "N", "N", "N", "Be", "N", "N", "N", "N", "Al", "Al", "Al", "Al", "Ga", "Ga", "Ga", "N", "Ga", "N", "N", "N", "N", "N", "N", "Al", "N", "Al", "Al", "Al", "N", "N", "N", "N", "Ga", "Ga", "Ga", "Ga", "Al", "N", "Al", "N", "Al", "N", "Al", "N", "Ga", "N", "Ga", "N", "Ga", "N", "Ga", "N", "Al", "N", "Al", "N", "Al", "N", "Al", "N", "Ga", "N", "Ga", "N", "Ga", "N", "Ga", "N", "Al", "N", "Al", "N", "Al", "N", "Al", "N", "Ga", "N", "Ga", "N", "Ga", "N", "Ga", "N", "Al", "N", "Al", "N", "Al", "N", "Al", "N", "Ga", "N", "Ga", "N", "Ga", "N", "Ga", "N", "Al", "N", "Al", "N", "Al", "N", "Al", "N", "Ga", "N", "Ga", "N", "Ga", "N", "Ga", "N", "Al", "Al", "Al", "Al", "N", "N", "N", "N", "N", "N", "N", "Ga", "N", "Ga", "Ga", "Ga", "Al", "Al", "Al", "N", "Al", "N", "N", "N", "N", "Ga", "N", "N", "N", "Ga", "Ga", "Ga", "Be", "Be", "Be", "N", "Au", "Au", "Au", "Be", "Au", "Be", "Au", "Be", "Au", "Au", "Be", "Au", "Be", "Be", "Au", "Au", "Au", "Be", "Be", "Be", "Be", "Be", "Be", "Au", "Au", "Au", "Au", "Au", "Au", "Be", "Be", "Be", "Au", "Au", "Au", "Be", "Be", "Be", "Au", "Au", "Au", "Be", "Be", "Be", "Be", "Be", "Be", "Au", "Au", "Au"], "cartesian_positions_angstrom": [[-7.503, -8.506, -18.018], [-4.228, -5.349, -17.666], [-1.089, -1.842, -17.558], [-3.352, -0.776, -17.53], [-3.345, -7.577, -17.497], [-6.638, -4.201, -17.193], [-5.851, -8.343, -16.466], [-4.314, -9.956, -16.096], [-8.14, -9.349, -15.952], [-4.185, -4.051, -15.875], [-7.577, -6.772, -15.419], [-1.476, -2.47, -15.266], [-4.703, -1.494, -14.877], [-4.292, -7.03, -14.829], [-6.649, -4.692, -14.633], [-2.661, -5.276, -14.315], [-4.669, -9.54, -13.736], [-4.618, -4.858, -13.614], [-7.883, -9.735, -13.556], [-6.207, -7.538, -13.284], [-3.009, -2.566, -13.243], [-6.32, -2.525, -13.2], [-6.098, -4.466, -13.125], [-6.272, -9.495, -13.081], [-3.154, -4.494, -13.027], [-3.139, -9.408, -12.966], [-3.284, -7.808, -12.782], [-3.125, -1.867, -11.414], [-6.306, -6.951, -11.417], [-6.284, -1.866, -11.38], [-3.142, -7.0, -11.385], [-6.275, -5.066, -11.36], [-3.126, 0.033, -11.328], [-3.12, -5.118, -11.3], [0.0, 0.034, -11.276], [-4.694, -2.554, -10.484], [-1.571, -2.549, -10.463], [-7.859, -7.655, -10.476], [-1.547, -4.505, -10.424], [-4.732, -7.639, -10.462], [-4.705, -4.511, -10.414], [-7.842, -9.612, -10.397], [-4.725, -9.6, -10.384], [-4.709, -1.89, -8.65], [-1.569, -1.887, -8.639], [-7.856, -6.984, -8.645], [-7.848, -5.088, -8.62], [-4.722, -6.98, -8.639], [-4.715, -5.084, -8.616], [-4.707, 0.006, -8.605], [-1.574, 0.01, -8.598], [-3.136, -4.516, -7.712], [-3.14, -9.611, -7.705], [-6.284, -4.511, -7.705], [-6.288, -9.61, -7.694], [-6.283, -2.551, -7.73], [-3.141, -7.647, -7.734], [-3.141, -2.555, -7.727], [-6.291, -7.648, -7.722], [-3.144, -5.09, -5.902], [-3.145, -6.985, -5.909], [-6.29, -5.088, -5.899], [-6.291, -6.983, -5.903], [-3.144, -10.186, -5.898], [-6.29, -1.886, -5.908], [-6.291, -10.188, -5.894], [-3.145, -1.888, -5.906], [-4.718, -7.645, -4.994], [-4.718, -9.611, -4.994], [-7.864, -7.645, -4.994], [-7.864, -9.611, -4.994], [-1.573, -2.548, -4.994], [-1.573, -4.514, -4.994], [-4.718, -2.548, -4.994], [-4.718, -4.514, -4.994], [-1.573, -5.086, -3.178], [-7.864, -6.978, -3.178], [-4.718, -5.086, -3.178], [-4.718, -6.978, -3.178], [-7.864, -10.184, -3.178], [-4.718, -1.881, -3.178], [-4.718, -10.184, -3.178], [-1.573, -1.881, -3.178], [-3.145, -7.645, -2.27], [-3.145, -9.611, -2.27], [-6.291, -7.645, -2.27], [-6.291, -9.611, -2.27], [-6.291, -2.548, -2.27], [-6.291, -4.514, -2.27], [-3.145, -2.548, -2.27], [-3.145, -4.514, -2.27], [-6.291, -5.086, -0.454], [-6.291, -6.978, -0.454], [-3.145, -5.086, -0.454], [-3.145, -6.978, -0.454], [-6.291, -10.184, -0.454], [-3.145, -1.881, -0.454], [-3.145, -10.184, -0.454], [-6.291, -1.881, -0.454], [-7.864, -7.645, 0.454], [-7.864, -9.611, 0.454], [-4.718, -7.645, 0.454], [-4.718, -9.611, 0.454], [-4.718, -2.548, 0.454], [-4.718, -4.514, 0.454], [-1.573, -2.548, 0.454], [-1.573, -4.514, 0.454], [-4.718, -5.086, 2.27], [-4.718, -6.978, 2.27], [-1.573, -5.086, 2.27], [-7.864, -6.978, 2.27], [-4.718, -10.184, 2.27], [-1.573, -1.881, 2.27], [-7.864, -10.184, 2.27], [-4.718, -1.881, 2.27], [-6.291, -7.645, 3.178], [-6.291, -9.611, 3.178], [-3.145, -7.645, 3.178], [-3.145, -9.611, 3.178], [-3.145, -2.548, 3.178], [-3.145, -4.514, 3.178], [-6.291, -2.548, 3.178], [-6.291, -4.514, 3.178], [-3.145, -5.086, 4.994], [-3.145, -6.978, 4.994], [-6.291, -5.086, 4.994], [-6.291, -6.978, 4.994], [-3.145, -10.184, 4.994], [-6.291, -1.881, 4.994], [-6.291, -10.184, 4.994], [-3.145, -1.881, 4.994], [-4.716, -7.643, 5.909], [-4.719, -9.605, 5.896], [-7.863, -7.645, 5.911], [-7.862, -9.608, 5.902], [-1.574, -2.545, 5.904], [-1.574, -4.506, 5.888], [-4.718, -2.542, 5.909], [-4.717, -4.505, 5.893], [-7.868, -5.087, 7.696], [-4.716, -5.082, 7.705], [-1.573, 0.023, 7.715], [-4.712, 0.022, 7.727], [-4.709, -6.976, 7.725], [-1.58, -1.875, 7.724], [-7.857, -6.982, 7.73], [-4.721, -1.878, 7.733], [-6.3, -4.5, 8.578], [-3.141, -4.505, 8.6], [-3.149, -9.595, 8.607], [-6.304, -2.544, 8.627], [-6.28, -9.606, 8.628], [-3.144, -2.545, 8.638], [-6.278, -7.647, 8.647], [-3.14, -7.635, 8.658], [-6.312, -5.083, 10.376], [-3.135, -5.078, 10.417], [-6.282, 0.048, 10.424], [-6.262, -6.968, 10.458], [-3.132, 0.035, 10.47], [-3.125, -6.965, 10.487], [-6.333, -1.854, 10.455], [-3.145, -1.864, 10.475], [-4.74, -4.432, 11.181], [-4.748, -2.506, 11.274], [-7.859, -9.596, 11.259], [-1.567, -4.464, 11.272], [-4.697, -9.568, 11.342], [-7.834, -7.665, 11.426], [-4.7, -7.616, 11.445], [-1.594, -2.517, 11.44], [-4.845, -4.837, 12.702], [-1.349, -0.073, 12.783], [-7.788, -4.957, 12.798], [-1.593, -1.61, 13.158], [-8.227, -10.413, 13.354], [-7.423, -7.126, 13.797], [-4.569, -6.927, 13.902], [-6.553, -1.918, 14.075], [-3.215, -4.396, 14.238], [-2.532, -2.129, 14.328], [-6.234, -4.303, 14.428], [-2.87, -8.429, 14.504], [-4.578, -2.133, 15.564], [-4.824, -9.076, 15.707], [-5.772, -0.123, 15.67], [-8.013, -5.728, 16.171], [-5.807, -6.905, 16.125], [-2.512, -3.532, 16.34], [-1.184, -1.619, 16.496], [-7.579, -8.501, 16.434], [-4.474, -5.046, 16.806], [-3.433, -7.328, 16.766], [-6.458, -3.78, 16.899], [-3.32, -0.421, 16.801], [-5.716, -1.651, 18.275], [-5.673, -8.534, 18.108], [-2.59, -5.051, 18.368], [-3.378, -9.552, 18.133], [-6.555, -6.266, 18.43], [-3.505, -2.67, 18.257], [-7.097, -10.219, 19.113], [-3.965, -6.94, 19.132], [-7.188, -3.472, 19.112], [-1.745, -0.978, 18.995], [-8.068, -7.951, 19.176], [-4.965, -4.445, 19.17], [-4.965, -9.147, 20.681], [-8.214, -5.815, 20.682], [-5.056, -2.354, 20.649], [-5.985, -0.111, 20.471], [-5.935, -6.906, 20.781], [-2.886, -3.577, 20.586], [-1.408, -1.7, 21.316], [-7.669, -8.536, 21.503], [-4.53, -5.093, 21.548], [-3.654, -7.375, 21.817], [-6.778, -4.045, 21.576], [-3.592, -0.617, 21.59], [-5.726, -1.554, 22.908], [-5.694, -8.431, 23.032], [-2.556, -5.09, 23.058], [-3.535, -9.432, 23.187], [-6.685, -6.098, 23.105], [-3.469, -2.79, 22.95]]}}, {"contact_face": "(100)", "contact_strains_percent": [2.6, -5.1], "area_angstrom2": 64.1, "formula": "Al36Au38Be38Ga36N72", "electron_barrier_eV": 1.95, "hole_barrier_eV": 2.24, "interface_energy_J_per_m2": 0.89, "rough_electron_barrier_at_the_opposite_face_eV": 1.6, "k_mesh": [4, 4, 1], "largest_force_eV_per_angstrom": 0.063, "relaxation_settled": true, "thickest_mixed_layer_angstrom": 0.0, "contact_atoms": 76, "contact_atoms_over_3.6_angstrom_from_the_semiconductors": 53, "structure_from_the_learned_potential": {"lattice_angstrom": [[-6.291, 0.0, 0.0], [-3.145, -10.195, 0.0], [0.646, -1.902, 40.678]], "species": ["Be", "Be", "Au", "Au", "Be", "Au", "Be", "Au", "Be", "Au", "Au", "Au", "Be", "Au", "Au", "Au", "Be", "Be", "Be", "Be", "Al", "N", "Al", "Al", "N", "Al", "N", "N", "N", "N", "Ga", "N", "Ga", "N", "Ga", "Ga", "Al", "N", "N", "Al", "N", "Al", "Al", "N", "N", "N", "N", "N", "Ga", "Ga", "Ga", "Ga", "Al", "N", "Al", "N", "Al", "N", "Al", "N", "Ga", "N", "Ga", "N", "Ga", "N", "Ga", "N", "Al", "N", "Al", "N", "Al", "N", "Al", "N", "Ga", "N", "Ga", "N", "Ga", "N", "Ga", "N", "Al", "N", "Al", "N", "Al", "N", "Al", "N", "Ga", "N", "Ga", "N", "Ga", "N", "Ga", "N", "Al", "N", "Al", "N", "Al", "N", "Al", "N", "Ga", "N", "Ga", "N", "Ga", "N", "Ga", "N", "Al", "N", "Al", "N", "Al", "N", "Al", "N", "Ga", "N", "Ga", "N", "Ga", "N", "Ga", "N", "Al", "Al", "Al", "Al", "N", "N", "N", "N", "N", "N", "N", "Ga", "N", "Ga", "Ga", "Ga", "Al", "Al", "Al", "N", "Al", "N", "N", "N", "N", "N", "N", "Ga", "N", "Ga", "Ga", "Ga", "Be", "Be", "Be", "Be", "Au", "Au", "Au", "Au", "Au", "Au", "Au", "Be", "Be", "Be", "Au", "Be", "Au", "Au", "Be", "Be", "Be", "Be", "Be", "Au", "Au", "Au", "Be", "Be", "Be", "Au", "Au", "Au", "Be", "Be", "Be", "Au", "Au", "Au", "Be", "Be", "Be", "Au", "Au", "Au", "Be", "Be", "Be", "Au", "Au", "Au", "Be", "Be", "Be", "Au", "Au", "Au"], "cartesian_positions_angstrom": [[-7.749, -7.948, -16.584], [-1.51, -1.192, -16.432], [-6.704, -5.609, -16.456], [-3.672, -9.097, -16.289], [-4.54, -4.66, -16.167], [-3.638, -2.473, -16.093], [-6.205, -8.5, -14.996], [-6.094, -1.339, -14.793], [-1.607, -2.902, -14.706], [-4.616, -6.833, -14.583], [-7.953, -6.794, -14.439], [-2.662, -0.564, -14.176], [-4.149, -9.174, -13.915], [-3.202, -4.421, -13.87], [-6.158, -4.394, -13.844], [-8.141, -9.381, -13.477], [-6.242, -7.242, -12.947], [-3.124, -2.418, -12.832], [-3.137, -7.433, -12.804], [-6.306, -2.44, -12.792], [-3.159, -0.042, -11.382], [-6.279, -6.972, -11.378], [-6.259, 0.008, -11.342], [-3.143, -5.088, -11.322], [-3.17, -1.92, -11.331], [-6.28, -5.08, -11.328], [-6.308, -1.873, -11.329], [-3.146, -6.957, -11.295], [-4.727, -9.62, -10.503], [-1.566, -4.51, -10.446], [-7.846, -7.648, -10.449], [-4.718, -4.511, -10.434], [-4.725, -7.654, -10.452], [-7.838, -9.616, -10.423], [-1.581, -2.558, -10.422], [-4.738, -2.562, -10.416], [-1.576, 0.005, -8.626], [-7.855, -6.993, -8.64], [-4.724, -6.999, -8.64], [-7.86, -5.103, -8.604], [-1.578, -1.888, -8.632], [-4.718, -5.105, -8.599], [-4.71, -0.001, -8.594], [-4.723, -1.892, -8.623], [-3.149, -9.614, -7.733], [-6.291, -4.518, -7.719], [-3.144, -4.521, -7.722], [-6.284, -9.615, -7.721], [-3.143, -7.65, -7.72], [-6.29, -7.652, -7.708], [-6.296, -2.553, -7.704], [-3.148, -2.557, -7.706], [-3.144, -5.092, -5.89], [-3.146, -6.985, -5.913], [-6.29, -5.09, -5.888], [-6.291, -6.982, -5.907], [-3.147, -10.184, -5.894], [-6.292, -1.883, -5.906], [-6.288, -10.187, -5.89], [-3.146, -1.885, -5.907], [-4.718, -7.645, -4.994], [-4.718, -9.611, -4.994], [-7.864, -7.645, -4.994], [-7.864, -9.611, -4.994], [-1.573, -2.548, -4.994], [-1.573, -4.514, -4.994], [-4.718, -2.548, -4.994], [-4.718, -4.514, -4.994], [-1.573, -5.086, -3.178], [-7.864, -6.978, -3.178], [-4.718, -5.086, -3.178], [-4.718, -6.978, -3.178], [-7.864, -10.184, -3.178], [-4.718, -1.881, -3.178], [-4.718, -10.184, -3.178], [-1.573, -1.881, -3.178], [-3.145, -7.645, -2.27], [-3.145, -9.611, -2.27], [-6.291, -7.645, -2.27], [-6.291, -9.611, -2.27], [-6.291, -2.548, -2.27], [-6.291, -4.514, -2.27], [-3.145, -2.548, -2.27], [-3.145, -4.514, -2.27], [-6.291, -5.086, -0.454], [-6.291, -6.978, -0.454], [-3.145, -5.086, -0.454], [-3.145, -6.978, -0.454], [-6.291, -10.184, -0.454], [-3.145, -1.881, -0.454], [-3.145, -10.184, -0.454], [-6.291, -1.881, -0.454], [-7.864, -7.645, 0.454], [-7.864, -9.611, 0.454], [-4.718, -7.645, 0.454], [-4.718, -9.611, 0.454], [-4.718, -2.548, 0.454], [-4.718, -4.514, 0.454], [-1.573, -2.548, 0.454], [-1.573, -4.514, 0.454], [-4.718, -5.086, 2.27], [-4.718, -6.978, 2.27], [-1.573, -5.086, 2.27], [-7.864, -6.978, 2.27], [-4.718, -10.184, 2.27], [-1.573, -1.881, 2.27], [-7.864, -10.184, 2.27], [-4.718, -1.881, 2.27], [-6.291, -7.645, 3.178], [-6.291, -9.611, 3.178], [-3.145, -7.645, 3.178], [-3.145, -9.611, 3.178], [-3.145, -2.548, 3.178], [-3.145, -4.514, 3.178], [-6.291, -2.548, 3.178], [-6.291, -4.514, 3.178], [-3.145, -5.086, 4.994], [-3.145, -6.978, 4.994], [-6.291, -5.086, 4.994], [-6.291, -6.978, 4.994], [-3.145, -10.184, 4.994], [-6.291, -1.881, 4.994], [-6.291, -10.184, 4.994], [-3.145, -1.881, 4.994], [-4.72, -7.639, 5.898], [-4.72, -9.603, 5.895], [-7.86, -7.644, 5.896], [-7.865, -9.608, 5.902], [-1.573, -2.548, 5.89], [-1.57, -4.511, 5.902], [-4.718, -2.545, 5.898], [-4.719, -4.51, 5.907], [-1.58, 0.014, 7.69], [-7.851, -5.087, 7.705], [-4.725, 0.011, 7.705], [-4.713, -5.082, 7.714], [-1.577, -1.88, 7.715], [-7.85, -6.98, 7.731], [-4.724, -1.884, 7.734], [-4.72, -6.976, 7.736], [-6.293, -9.602, 8.604], [-3.13, -4.508, 8.609], [-3.162, -9.611, 8.605], [-3.138, -7.653, 8.602], [-6.288, -4.52, 8.638], [-3.14, -2.548, 8.615], [-6.307, -2.554, 8.618], [-6.285, -7.638, 8.649], [-3.148, 0.021, 10.389], [-3.104, -5.075, 10.402], [-0.047, 0.017, 10.403], [-3.111, -6.969, 10.427], [-6.276, -5.076, 10.456], [-6.337, -1.869, 10.452], [-3.132, -1.867, 10.455], [-6.281, -6.971, 10.535], [-7.887, -9.618, 11.227], [-4.675, -4.467, 11.252], [-4.752, -9.548, 11.299], [-4.732, -2.505, 11.304], [-1.557, -4.491, 11.335], [-4.665, -7.597, 11.393], [-7.869, -7.661, 11.425], [-1.583, -2.522, 11.444], [-4.727, 0.056, 12.728], [-4.51, -4.659, 12.834], [-4.904, -9.829, 12.879], [-1.634, -4.933, 12.891], [-3.198, -6.898, 13.51], [-5.028, -2.226, 13.773], [-1.917, -1.759, 13.899], [-5.993, -5.804, 14.149], [-6.948, -8.385, 14.061], [-3.107, -9.957, 14.474], [-3.061, -4.254, 14.67], [-6.956, -3.73, 14.773], [-3.797, -0.424, 14.745], [-4.746, -8.123, 14.785], [-8.265, -6.546, 16.22], [-2.974, -2.106, 16.241], [-5.219, -9.966, 16.306], [-5.159, -3.164, 16.384], [-6.136, -5.405, 16.46], [-2.975, -8.727, 16.438], [-6.859, -8.27, 17.183], [-0.545, -1.534, 17.194], [-3.676, -4.966, 17.241], [-4.703, -7.174, 17.045], [-4.736, -0.395, 17.037], [-1.547, -3.784, 17.132], [-4.748, -9.269, 18.628], [-4.727, -2.49, 18.709], [-7.892, -5.924, 18.592], [-8.813, -8.245, 18.722], [-2.529, -1.451, 18.667], [-5.668, -4.867, 18.751], [-4.02, -6.508, 19.602], [-7.175, -9.914, 19.567], [-7.187, -3.101, 19.586], [-6.21, -0.801, 19.539], [-3.049, -4.201, 19.569], [-6.207, -7.605, 19.56], [-3.013, -8.885, 21.054], [-3.02, -2.08, 21.033], [-6.145, -5.476, 21.117], [-2.039, -6.499, 21.097], [-5.224, -9.94, 21.084], [-5.239, -3.139, 21.098], [-6.863, -8.272, 21.976], [-0.613, -1.485, 21.97], [-3.696, -4.894, 22.051], [-4.606, -7.195, 21.913], [-4.691, -0.412, 21.95], [-1.567, -3.764, 22.018], [-4.702, -9.417, 23.424], [-4.726, -2.57, 23.458], [-7.872, -5.962, 23.48], [-8.79, -8.254, 23.528], [-2.561, -1.512, 23.602], [-5.608, -4.852, 23.514]]}, "structure_relaxed_in_r2scan": {"lattice_angstrom": [[-6.291, 0.0, 0.0], [-3.145, -10.195, 0.0], [0.613, -1.856, 40.592]], "species": ["Be", "Be", "Au", "Au", "Be", "Au", "Be", "Au", "Be", "Au", "Au", "Au", "Be", "Au", "Au", "Au", "Be", "Be", "Be", "Be", "Al", "N", "Al", "Al", "N", "Al", "N", "N", "N", "N", "Ga", "N", "Ga", "N", "Ga", "Ga", "Al", "N", "N", "Al", "N", "Al", "Al", "N", "N", "N", "N", "N", "Ga", "Ga", "Ga", "Ga", "Al", "N", "Al", "N", "Al", "N", "Al", "N", "Ga", "N", "Ga", "N", "Ga", "N", "Ga", "N", "Al", "N", "Al", "N", "Al", "N", "Al", "N", "Ga", "N", "Ga", "N", "Ga", "N", "Ga", "N", "Al", "N", "Al", "N", "Al", "N", "Al", "N", "Ga", "N", "Ga", "N", "Ga", "N", "Ga", "N", "Al", "N", "Al", "N", "Al", "N", "Al", "N", "Ga", "N", "Ga", "N", "Ga", "N", "Ga", "N", "Al", "N", "Al", "N", "Al", "N", "Al", "N", "Ga", "N", "Ga", "N", "Ga", "N", "Ga", "N", "Al", "Al", "Al", "Al", "N", "N", "N", "N", "N", "N", "N", "Ga", "N", "Ga", "Ga", "Ga", "Al", "Al", "Al", "N", "Al", "N", "N", "N", "N", "N", "N", "Ga", "N", "Ga", "Ga", "Ga", "Be", "Be", "Be", "Be", "Au", "Au", "Au", "Au", "Au", "Au", "Au", "Be", "Be", "Be", "Au", "Be", "Au", "Au", "Be", "Be", "Be", "Be", "Be", "Au", "Au", "Au", "Be", "Be", "Be", "Au", "Au", "Au", "Be", "Be", "Be", "Au", "Au", "Au", "Be", "Be", "Be", "Au", "Au", "Au", "Be", "Be", "Be", "Au", "Au", "Au", "Be", "Be", "Be", "Au", "Au", "Au"], "cartesian_positions_angstrom": [[-7.701, -7.93, -16.624], [-1.485, -1.129, -16.451], [-6.658, -5.705, -16.442], [-3.655, -9.075, -16.329], [-4.531, -4.629, -16.233], [-3.696, -2.429, -16.039], [-6.194, -8.478, -14.999], [-6.137, -1.217, -14.761], [-1.623, -2.84, -14.746], [-4.64, -6.846, -14.548], [-8.03, -6.819, -14.478], [-2.622, -0.535, -14.163], [-4.031, -9.17, -13.968], [-3.238, -4.388, -13.852], [-6.19, -4.419, -13.821], [-8.03, -9.344, -13.423], [-6.303, -7.29, -12.959], [-3.083, -2.383, -12.838], [-3.149, -7.435, -12.796], [-6.334, -2.411, -12.822], [-3.175, -0.028, -11.386], [-6.292, -6.967, -11.382], [-6.241, 0.016, -11.349], [-3.148, -5.069, -11.356], [-3.164, -1.908, -11.322], [-6.277, -5.07, -11.352], [-6.3, -1.868, -11.332], [-3.149, -6.945, -11.287], [-4.724, -9.608, -10.504], [-1.566, -4.507, -10.444], [-7.852, -7.639, -10.452], [-4.719, -4.507, -10.422], [-4.732, -7.638, -10.463], [-7.838, -9.604, -10.385], [-1.576, -2.553, -10.432], [-4.735, -2.56, -10.428], [-1.575, 0.012, -8.647], [-7.857, -6.985, -8.625], [-4.727, -6.994, -8.631], [-7.862, -5.096, -8.625], [-1.576, -1.882, -8.625], [-4.718, -5.099, -8.617], [-4.711, 0.002, -8.595], [-4.722, -1.89, -8.614], [-3.152, -9.611, -7.722], [-6.292, -4.514, -7.715], [-3.143, -4.516, -7.717], [-6.28, -9.613, -7.712], [-3.145, -7.648, -7.728], [-6.292, -7.65, -7.714], [-6.295, -2.551, -7.713], [-3.146, -2.554, -7.716], [-3.145, -5.091, -5.901], [-3.146, -6.986, -5.907], [-6.292, -5.09, -5.9], [-6.291, -6.984, -5.9], [-3.149, -10.184, -5.903], [-6.292, -1.884, -5.9], [-6.287, -10.188, -5.899], [-3.145, -1.887, -5.901], [-4.718, -7.645, -4.994], [-4.718, -9.611, -4.994], [-7.864, -7.645, -4.994], [-7.864, -9.611, -4.994], [-1.573, -2.548, -4.994], [-1.573, -4.514, -4.994], [-4.718, -2.548, -4.994], [-4.718, -4.514, -4.994], [-1.573, -5.086, -3.178], [-7.864, -6.978, -3.178], [-4.718, -5.086, -3.178], [-4.718, -6.978, -3.178], [-7.864, -10.184, -3.178], [-4.718, -1.881, -3.178], [-4.718, -10.184, -3.178], [-1.573, -1.881, -3.178], [-3.145, -7.645, -2.27], [-3.145, -9.611, -2.27], [-6.291, -7.645, -2.27], [-6.291, -9.611, -2.27], [-6.291, -2.548, -2.27], [-6.291, -4.514, -2.27], [-3.145, -2.548, -2.27], [-3.145, -4.514, -2.27], [-6.291, -5.086, -0.454], [-6.291, -6.978, -0.454], [-3.145, -5.086, -0.454], [-3.145, -6.978, -0.454], [-6.291, -10.184, -0.454], [-3.145, -1.881, -0.454], [-3.145, -10.184, -0.454], [-6.291, -1.881, -0.454], [-7.864, -7.645, 0.454], [-7.864, -9.611, 0.454], [-4.718, -7.645, 0.454], [-4.718, -9.611, 0.454], [-4.718, -2.548, 0.454], [-4.718, -4.514, 0.454], [-1.573, -2.548, 0.454], [-1.573, -4.514, 0.454], [-4.718, -5.086, 2.27], [-4.718, -6.978, 2.27], [-1.573, -5.086, 2.27], [-7.864, -6.978, 2.27], [-4.718, -10.184, 2.27], [-1.573, -1.881, 2.27], [-7.864, -10.184, 2.27], [-4.718, -1.881, 2.27], [-6.291, -7.645, 3.178], [-6.291, -9.611, 3.178], [-3.145, -7.645, 3.178], [-3.145, -9.611, 3.178], [-3.145, -2.548, 3.178], [-3.145, -4.514, 3.178], [-6.291, -2.548, 3.178], [-6.291, -4.514, 3.178], [-3.145, -5.086, 4.994], [-3.145, -6.978, 4.994], [-6.291, -5.086, 4.994], [-6.291, -6.978, 4.994], [-3.145, -10.184, 4.994], [-6.291, -1.881, 4.994], [-6.291, -10.184, 4.994], [-3.145, -1.881, 4.994], [-4.723, -7.642, 5.904], [-4.719, -9.604, 5.886], [-7.858, -7.646, 5.902], [-7.865, -9.608, 5.892], [-1.572, -2.549, 5.904], [-1.569, -4.509, 5.896], [-4.719, -2.547, 5.91], [-4.718, -4.508, 5.902], [-1.576, 0.012, 7.695], [-7.846, -5.086, 7.713], [-4.723, 0.011, 7.709], [-4.71, -5.082, 7.724], [-1.568, -1.883, 7.717], [-7.843, -6.98, 7.713], [-4.719, -1.886, 7.732], [-4.725, -6.977, 7.717], [-6.29, -9.598, 8.587], [-3.123, -4.499, 8.602], [-3.158, -9.615, 8.591], [-3.137, -7.657, 8.587], [-6.283, -4.514, 8.64], [-3.134, -2.546, 8.635], [-6.297, -2.553, 8.646], [-6.286, -7.635, 8.664], [-3.149, 0.024, 10.388], [-3.091, -5.077, 10.405], [-0.036, 0.015, 10.412], [-3.118, -6.965, 10.359], [-6.27, -5.072, 10.478], [-6.313, -1.88, 10.47], [-3.118, -1.871, 10.454], [-6.284, -6.967, 10.519], [-7.882, -9.602, 11.206], [-4.661, -4.461, 11.274], [-4.749, -9.549, 11.283], [-4.706, -2.502, 11.355], [-1.548, -4.511, 11.372], [-4.657, -7.602, 11.359], [-7.901, -7.629, 11.439], [-1.571, -2.533, 11.471], [-4.689, 0.135, 12.728], [-4.417, -4.906, 12.781], [-4.887, -9.887, 12.851], [-1.645, -5.064, 12.917], [-3.246, -6.976, 13.457], [-4.801, -2.019, 13.829], [-1.834, -1.817, 13.888], [-5.745, -5.827, 14.37], [-7.033, -8.257, 13.993], [-3.146, -9.924, 14.431], [-3.154, -4.245, 14.694], [-7.157, -4.076, 14.926], [-3.541, -0.187, 14.744], [-4.874, -8.306, 14.774], [-8.271, -6.491, 16.217], [-2.994, -2.107, 16.172], [-5.086, -10.063, 16.45], [-5.2, -3.167, 16.373], [-6.169, -5.377, 16.607], [-2.884, -8.657, 16.31], [-6.861, -8.38, 17.22], [-0.525, -1.672, 17.334], [-3.737, -5.01, 17.218], [-4.742, -7.217, 16.971], [-4.762, -0.398, 16.955], [-1.591, -3.79, 17.198], [-4.808, -9.177, 18.66], [-4.817, -2.456, 18.726], [-7.952, -5.882, 18.653], [-8.866, -8.185, 18.68], [-2.639, -1.48, 18.672], [-5.717, -4.816, 18.819], [-4.012, -6.461, 19.584], [-7.192, -9.847, 19.476], [-7.211, -2.99, 19.59], [-6.262, -0.728, 19.483], [-3.102, -4.182, 19.582], [-6.261, -7.516, 19.545], [-3.024, -8.816, 20.985], [-3.055, -2.04, 21.026], [-6.15, -5.43, 21.172], [-2.045, -6.415, 21.156], [-5.246, -9.873, 21.011], [-5.256, -3.106, 21.141], [-6.902, -8.285, 21.901], [-0.684, -1.43, 21.92], [-3.776, -4.858, 22.148], [-4.624, -7.145, 21.869], [-4.718, -0.38, 21.845], [-1.6, -3.716, 21.988], [-4.723, -9.425, 23.345], [-4.743, -2.62, 23.439], [-7.939, -5.914, 23.586], [-8.813, -8.214, 23.456], [-2.63, -1.498, 23.569], [-5.76, -4.888, 23.622]]}}], "notes_on_the_results": {"notes": ["in 1 of its 2 cells the two crystals have mixed, so the interface isn't abrupt: the barrier there is that of the mixed layer found, and not of the contact's own crystal and face, and the interface energy includes the heat of that reaction, as far as this thin cell and short search let it go", "the search could add or remove atoms at the chemical potentials given, as if from a reservoir, and the interface energy includes what that gained; had the two crystals been their only source, with pure elements left over or the alloy's proportions shifted, the same cells would give 0.80 J/m², or less if those elements reacted in turn"]}, "run_times": ["structure search with the learned potential PET-MAD, 2 runs (220 to 225 atoms): 802 to 991 s each on 16 vCPUs (AMD EPYC).", "r²SCAN relaxation in our DFT code, 2 runs (220 to 225 atoms): 386 to 592 s each on 16 vCPUs (Intel Xeon).", "r²SCAN single point in our DFT code (225 atoms): 2,869 s on 16 vCPUs (Intel Xeon).", "r²SCAN single point in our DFT code (220 atoms): 431 s on 16 vCPUs (Intel Xeon)."]}